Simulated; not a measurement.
{"formula": "Nb7Ru6B8", "space_group": "P6/m", "property": "electron–phonon coupling and superconductivity", "method": {"name": "Harmonic phonons and their coupling to the electrons by linear response in r²SCAN, without spin–orbit coupling, and then the isotropic Eliashberg equations, with an assumed μ* of 0.13, the conventional value (arXiv:cond-mat/9604124), which we take at the phonons' root mean square energy", "program": "dft", "known_error": "In our tests on 39 superconductors it gave 0.3 to 5.5 times the measured transition temperature, and typically 1.3 times, on 20 its λ was typically 1.5 times the value inferred from experiment, and a few metals that hardly superconduct, or don't, got transitions of up to 12 K."}, "notes": ["The mesh of phonons stands for a supercell 12 Å wide. The electrons' smearing of 0.4 eV, with which the phonons were calculated, can hide a weak charge-density wave. For the sums over the Fermi surface, the phonons and their coupling were interpolated onto a much denser mesh.", "Our own script gets the gap at 0 K, which is Δ and not 2Δ, from the isotropic transition by Mitrović's fit, the coherence length from that gap, and the penetration depth from λ and the plasma energy, as means over directions for a crystal without defects."], "caution": "Some of these results are doubtful; see the notes after them.", "values": {"electron_phonon_coupling_lambda": 0.51, "lambda_by_the_element_that_moves": {"Nb": 0.19, "Ru": 0.2, "B": 0.12}, "three_lowest_branches_share_of_lambda_percent": 10, "most_strongly_coupled_share_of_the_zone_that_gives_half_of_lambda_percent": 40, "superconducting_temperature_K": 2.5, "superconducting_temperature_at_other_mu_star_K": {"0.10": 4.1, "0.16": 1.3}, "superconducting_temperature_anisotropic_K": 2.9, "superconducting_temperature_by_mcmillans_formula_K": 2.9, "superconducting_temperature_by_allen_and_dynes_formula_K": 2.9, "superconducting_gap_meV": 0.38, "gap_spread_percent": 22, "london_penetration_depth_nm": 95, "coherence_length_nm": 97, "sommerfeld_coefficient_with_phonon_enhancement_mJ_per_K2_per_mol_of_formula_units": 32, "states_of_both_spins_at_fermi_level_per_eV_per_atom": 0.42, "plasma_energy_eV": 2.6, "root_mean_square_fermi_speed_1e6_m_per_s": 0.26, "coupling_weighted_logarithmic_mean_phonon_energy_meV": 30, "coupling_weighted_root_mean_square_phonon_energy_meV": 40, "lambda_times_mean_square_phonon_energy_meV2": 840, "phonon_energy_below_which_half_of_lambda_lies_meV": 26, "highest_phonon_energy_meV": 85}, "structure": {"cell": {"a": 9.548, "c": 3.111}, "sites": [["Nb", "1a", 0, 0, 0], ["Nb", "6j", 0.0863, 0.3629, 0], ["Ru", "6k", 0.1543, 0.6404, 0.5], ["B", "2c", "1/3", "2/3", 0], ["B", "6k", 0.0653, 0.8467, 0.5]], "relaxed_in": "r²SCAN", "starting_structure": "a calculated one from the Materials Project"}, "ground_state": {"method": "r²SCAN", "program": "dft", "energy_above_hull_meV_per_atom": 0, "magnetic_order": "none"}, "notes_on_the_results": {"notes": ["The density of states is averaged over much less than 0.1 eV, and a mean over that range differs from it.", "The anisotropic transition temperature is from equations that let the gap vary over the Fermi surface, and follow the density of states away from the Fermi level. At a quarter of that temperature, the middle 90% of the states at the Fermi level have gaps of 0.39 to 0.49 meV, a spread of 22% of their mean.", "With an eighth of the points on the mesh for the Fermi surface, λ comes out within 1%, and the transition 0.1 K lower. The density of states on the mesh for the Fermi surface is 3% above the converged one, so λ is probably about as much too high. The figure that is given for the states at the Fermi level is the converged one, and not the mesh's. The phonons' own mesh wasn't refined."]}, "run_times": {"this_property": ["r²SCAN single point (21 atoms, 72 k-points): 11 s on 4 vCPUs (AMD EPYC).", "r²SCAN single point (21 atoms, 432 k-points): 9 s on 16 vCPUs (AMD EPYC).", "r²SCAN relaxation (21 atoms, 192 k-points, 3 steps): 10 s on 16 vCPUs (AMD EPYC).", "r²SCAN DFPT electron–phonon coupling with its ground state, Boltzmann resistivity and Eliashberg equations (21 atoms, 432 k-points, 16-point q-mesh, 5,488-point fine k- and q-mesh): 55 min on 60 vCPUs (Intel Xeon).", "Together these used 55 vCPU-hours."]}}